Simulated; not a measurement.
{"material": "amorphous AlYO₃ on monolayer MoS₂", "family": "amorphous insulators on monolayer channels", "design": {"channel": "MoS2", "host": "Y", "guest": "Al", "share": 0.5, "nitrogen": 0}, "what": "one periodic stack of amorphous AlYO₃ and monolayer MoS₂, with two interfaces", "formula": "Al24Mo12Y24H8O76S24", "method": "A stack is periodic, with one perfect trigonal prismatic sheet of 12 formula units between the two faces of a film of the insulator. The film was melted and quenched alone by the learned potential PET-MAD, with every mass set to 25 u, and four hydrogens on each face, which extra anions balance (two H₂O in an oxide). Restraints kept it within 21 Å, the anions apart, and each hydrogen on an anion near its face. That potential, with D3's dispersion, laid the sheet on the film and set the stack's height. Then r²SCAN+rVV10 relaxed its atoms for up to about eight steps at Γ, and r²SCAN at one other k-point lined up the sheet and the film's middle by the potentials at their atoms. The insulator's edges are medians over 6 cells of the glass alone, which PET-MAD quenched and r²SCAN relaxed. They are from PBE0 with 1/ε∞ of exact exchange, in one snapshot of PET-MAD's zero-point and 300 K vibrations. The sheet is cut from the 2H crystal, as r²SCAN+rVV10 relaxes that. Its edges are the free sheet's in HSE06, each moved as spin–orbit coupling moves r²SCAN's. The code is our DFT code, but for the crystal, the spin–orbit shifts and the glass's ε∞, which are VASP's.", "check_against_measurements": {"summary": "This method failed its check, against 20 barriers for holes by photoemission on MoS₂ and WS₂ of one or more layers. A change of insulator was 1.31 eV off (root mean square), where 0.5 was allowed and predicting no change gives 1.28. The values were 1.0 eV off, and the worst, one each of TiO₂ and ZnO, 2.5 eV. Three changes of channel on silica were 0.95 eV off, against 0.57. Six conduction edges by internal photoemission were from 0.4 eV too low to 1.4 eV too high. These figures are from before hydrogen was tethered to the anions in the melt. The channel's gap, which the barrier for electrons subtracts, is unchecked, as are the density, the permittivity and the bonds.", "properties": {}}, "caveats": ["The barriers rest on the dipoles of the film's faces, which the potential and the assumed amount of hydrogen set, and the standard errors leave that out. The potential feels no long-range field, and nothing keeps a film unpolarised. So a stack's barriers are for the film's middle, between faces whose own can differ by 2 eV. An insulator that is grown on a sheet may meet it quite differently, and its screening of the sheet's gap isn't included.", "A stack has a gap if r²SCAN gives it over 0.3 eV at its one k-point. The others are averaged in, and the mean is unsound if they are the majority.", "By our own rule, a cell is partly crystallised if its cations' strongest Bragg peak is over half a perfect crystal's. Glassy ones have 0.15 to 0.4 of it, and some lie between.", "The hybrid's gaps of these glasses can miss those of real films by about 2 eV either way. Silica's is 9.9 eV against a measured 8.9 (Afanas'ev and Stesmans, 2000).", "The quick quench leaves defects in some films, such as molecules of water, or silicon with under four anions."], "against_photoemission": "This very pair wasn't compared. In the check's Al₂O₃ on monolayer MoS₂, the insulator's conduction edge over the channel's valence edge is 0.31 eV above one group's measured value, and the barrier for holes is 0.61 eV below one group's measured value. In the check's Al₂O₃ on multilayer MoS₂, the barrier for holes is within 0.1 eV of the median of 2 series of measurements (whose values span 0.0 eV). In the check's Al₀.₅₇Hf₀.₄₃O₁.₇₂ on multilayer MoS₂, the barrier for holes is 0.18 eV below one group's measured value. In the check's Al₀.₇₁Hf₀.₂₉O₁.₆₅ on multilayer MoS₂, the barrier for holes is 0.25 eV below one group's measured value. This design may miss by another amount.", "this_stack": {"electron_barrier_ev": 2.668, "hole_barrier_ev": 1.661, "r2scan_gap_at_one_k_point_ev": 2.112}, "mean_of_all_stacks": {"electron_barrier_ev": 3.082, "hole_barrier_ev": 1.247, "percent_with_a_gap": 100.0}, "partly_crystallised": false, "strongest_bragg_peak_of_the_cations": 0.263, "closest_pair_across_without_hydrogen": {"atoms": "S–O", "angstrom": 2.87}, "hydrogens_on_no_anion": 0, "oxygens_with_two_or_more_hydrogens": 0, "quench_ps": 13.8, "structure_from_learned_potential": {"lattice_angstrom": [[11.0, 0.0, 0.0], [-5.5, 9.526, 0.0], [0.0, 0.0, 26.081]], "sites_fractional": [["Mo", 0.16, 0.6609, 0.0576], ["S", 0.8268, 0.327, 0.9979], ["S", 0.8265, 0.3281, 0.1168], ["Mo", 0.3264, 0.9939, 0.0577], ["S", 0.9932, 0.6607, 0.998], ["S", 0.9935, 0.661, 0.1171], ["Mo", 0.1613, 0.1608, 0.0583], ["S", 0.8273, 0.8282, 0.9983], ["S", 0.8269, 0.8273, 0.1173], ["Mo", 0.3268, 0.4939, 0.0579], ["S", 0.9954, 0.1611, 0.9993], ["S", 0.9938, 0.161, 0.1176], ["Mo", 0.492, 0.8263, 0.0574], ["S", 0.1605, 0.4942, 0.9982], ["S", 0.1607, 0.4951, 0.1174], ["Mo", 0.4933, 0.3273, 0.0578], ["S", 0.1603, 0.9946, 0.9983], ["S", 0.1601, 0.9934, 0.1175], ["Mo", 0.6597, 0.6603, 0.0576], ["S", 0.3267, 0.3272, 0.9985], ["S", 0.3277, 0.3283, 0.1176], ["Mo", 0.8262, 0.9938, 0.058], ["S", 0.4927, 0.6601, 0.998], ["S", 0.4933, 0.661, 0.1173], ["Mo", 0.6589, 0.16, 0.0575], ["S", 0.3264, 0.8278, 0.9979], ["S", 0.326, 0.8273, 0.1172], ["Mo", 0.8267, 0.4943, 0.0575], ["S", 0.4927, 0.1607, 0.9979], ["S", 0.4928, 0.1608, 0.1173], ["Mo", 0.9939, 0.8274, 0.0577], ["S", 0.6599, 0.4935, 0.9979], ["S", 0.6602, 0.4943, 0.1172], ["Mo", 0.9941, 0.3279, 0.0579], ["S", 0.6594, 0.9934, 0.9981], ["S", 0.6572, 0.9921, 0.117], ["Y", 0.6832, 0.1346, 0.4664], ["Y", 0.7659, 0.5467, 0.4466], ["O", 0.3714, 0.8886, 0.58], ["Al", 0.0233, 0.3592, 0.7399], ["Y", 0.9997, 0.8263, 0.7934], ["O", 0.7213, 0.425, 0.3715], ["Y", 0.2434, 0.1799, 0.4179], ["Y", 0.1715, 0.6776, 0.7507], ["O", 0.9699, 0.2204, 0.7842], ["Al", 0.3741, 0.8906, 0.4222], ["O", 0.7651, 0.9866, 0.5985], ["Al", 0.816, 0.9209, 0.6535], ["Y", 0.7573, 0.1627, 0.8318], ["Al", 0.081, 0.3318, 0.6157], ["O", 0.5613, 0.6633, 0.7821], ["Al", 0.6854, 0.4599, 0.5812], ["O", 0.7708, 0.9375, 0.3097], ["O", 0.9945, 0.319, 0.6739], ["O", 0.1349, 0.7259, 0.6712], ["O", 0.7071, 0.612, 0.6138], ["O", 0.344, 0.3953, 0.3006], ["O", 0.6486, 0.1801, 0.3196], ["O", 0.6366, 0.4976, 0.5215], ["Al", 0.398, 0.711, 0.3228], ["Al", 0.9566, 0.0241, 0.3082], ["O", 0.7163, 0.4129, 0.6805], ["O", 0.5209, 0.6633, 0.3514], ["O", 0.3525, 0.7505, 0.4616], ["O", 0.6619, 0.443, 0.7765], ["O", 0.5153, 0.7746, 0.2691], ["O", 0.4156, 0.0197, 0.2675], ["Al", 0.2825, 0.0785, 0.7641], ["O", 0.0457, 0.6942, 0.3058], ["O", 0.8298, 0.114, 0.8967], ["O", 0.2829, 0.1054, 0.6296], ["Y", 0.8662, 0.9752, 0.434], ["O", 0.0484, 0.6694, 0.8253], ["O", 0.9536, 0.3928, 0.3208], ["Y", 0.5189, 0.7028, 0.435], ["Al", 0.5474, 0.3335, 0.8266], ["O", 0.0269, 0.1094, 0.3663], ["O", 0.9057, 0.1538, 0.4888], ["O", 0.4099, 0.8556, 0.3565], ["O", 0.6525, 0.7839, 0.6795], ["Al", 0.669, 0.8138, 0.8217], ["Y", 0.7613, 0.2474, 0.6431], ["O", 0.8955, 0.7104, 0.7263], ["Al", 0.9215, 0.4215, 0.5416], ["O", 0.1949, 0.3567, 0.4091], ["Y", 0.1302, 0.335, 0.3268], ["O", 0.0679, 0.1682, 0.5926], ["O", 0.4941, 0.4461, 0.8573], ["O", 0.3571, 0.2523, 0.4954], ["O", 0.523, 0.4691, 0.4258], ["O", 0.8584, 0.4866, 0.5898], ["O", 0.3909, 0.7861, 0.7078], ["Y", 0.6779, 0.7288, 0.5471], ["O", 0.2258, 0.5778, 0.3218], ["O", 0.6315, 0.2513, 0.8499], ["O", 0.2062, 0.4875, 0.7525], ["O", 0.4508, 0.0492, 0.4582], ["O", 0.3636, 0.1567, 0.3476], ["O", 0.8505, 0.0302, 0.706], ["O", 0.4054, 0.108, 0.7156], ["O", 0.0764, 0.0012, 0.4528], ["O", 0.7916, 0.1323, 0.2208], ["Y", 0.5501, 0.4638, 0.3426], ["Y", 0.4609, 0.2836, 0.6685], ["O", 0.9064, 0.7275, 0.3881], ["O", 0.6215, 0.0923, 0.5473], ["O", 0.4429, 0.4622, 0.7016], ["Al", 0.9515, 0.0614, 0.762], ["O", 0.9205, 0.2807, 0.5783], ["Y", 0.2309, 0.9204, 0.3178], ["Y", 0.6146, 0.9583, 0.7248], ["Al", 0.9103, 0.7318, 0.3208], ["O", 0.961, 0.8977, 0.6355], ["Y", 0.0282, 0.3799, 0.4454], ["Al", 0.4925, 0.1762, 0.3028], ["O", 0.6568, 0.7334, 0.88], ["O", 0.8347, 0.2398, 0.4032], ["O", 0.6479, 0.932, 0.4371], ["O", 0.544, 0.3363, 0.2705], ["Al", 0.0521, 0.7377, 0.4223], ["Y", 0.4134, 0.6324, 0.6614], ["O", 0.9466, 0.4655, 0.7518], ["O", 0.7225, 0.7375, 0.4624], ["Y", 0.3713, 0.4501, 0.7851], ["Y", 0.3266, 0.9264, 0.6602], ["Al", 0.0651, 0.567, 0.3372], ["Y", 0.6715, 0.6139, 0.7228], ["Y", 0.62, 0.0098, 0.2688], ["O", 0.5745, 0.0319, 0.6501], ["Y", 0.9323, 0.6761, 0.6475], ["O", 0.156, 0.9586, 0.5522], ["Al", 0.7894, 0.3144, 0.3534], ["O", 0.7216, 0.2038, 0.7365], ["O", 0.0918, 0.5029, 0.5178], ["Al", 0.1147, 0.036, 0.6038], ["Y", 0.4017, 0.0941, 0.5391], ["Y", 0.3045, 0.6615, 0.5397], ["O", 0.376, 0.2432, 0.7961], ["O", 0.983, 0.7224, 0.4848], ["O", 0.211, 0.8756, 0.4017], ["O", 0.8932, 0.9254, 0.5302], ["O", 0.239, 0.4922, 0.6105], ["O", 0.8138, 0.3804, 0.4877], ["O", 0.0429, 0.576, 0.4047], ["O", 0.6248, 0.9437, 0.8073], ["Al", 0.6501, 0.7605, 0.3023], ["Al", 0.0265, 0.8925, 0.506], ["Al", 0.5661, 0.9486, 0.5895], ["O", 0.0208, 0.1679, 0.2658], ["O", 0.5611, 0.2858, 0.5953], ["O", 0.2198, 0.8965, 0.7734], ["Al", 0.9056, 0.0965, 0.5529], ["O", 0.7322, 0.6588, 0.3002], ["Al", 0.7613, 0.3816, 0.7432], ["O", 0.4419, 0.5741, 0.5087], ["O", 0.8484, 0.9036, 0.7996], ["O", 0.5127, 0.7617, 0.5867], ["O", 0.1081, 0.0546, 0.7597], ["Al", 0.4674, 0.4324, 0.4909], ["O", 0.0176, 0.9072, 0.2991], ["H", 0.8089, 0.1941, 0.1923], ["H", 0.3504, 0.3495, 0.27], ["H", 0.9452, 0.1648, 0.2435], ["H", 0.6207, 0.3705, 0.2467], ["H", 0.976, 0.5741, 0.8316], ["H", 0.903, 0.114, 0.9166], ["H", 0.5595, 0.5382, 0.8717], ["H", 0.6946, 0.7876, 0.9107]]}, "structure_after_r2scan": {"lattice_angstrom": [[11.0, 0.0, 0.0], [-5.5, 9.526, 0.0], [0.0, 0.0, 26.081]], "sites_fractional": [["Mo", 0.0929, 0.6343, 0.0846], ["S", 0.7593, 0.3005, 0.0245], ["S", 0.7595, 0.3025, 0.1439], ["Mo", 0.26, 0.9676, 0.0847], ["S", 0.927, 0.6352, 0.0245], ["S", 0.9262, 0.6344, 0.1444], ["Mo", 0.0941, 0.1343, 0.084], ["S", 0.7599, 0.8014, 0.0247], ["S", 0.76, 0.8018, 0.1447], ["Mo", 0.2597, 0.4675, 0.0844], ["S", 0.9263, 0.1342, 0.0246], ["S", 0.9283, 0.1344, 0.143], ["Mo", 0.4261, 0.8007, 0.0846], ["S", 0.093, 0.4678, 0.0246], ["S", 0.093, 0.4674, 0.1446], ["Mo", 0.427, 0.3013, 0.0842], ["S", 0.0936, 0.9671, 0.0245], ["S", 0.0936, 0.9681, 0.1446], ["Mo", 0.5931, 0.6349, 0.0846], ["S", 0.2606, 0.3015, 0.0243], ["S", 0.2602, 0.3008, 0.1443], ["Mo", 0.7592, 0.9677, 0.0845], ["S", 0.4263, 0.6344, 0.0246], ["S", 0.4259, 0.6337, 0.1444], ["Mo", 0.5927, 0.1339, 0.0848], ["S", 0.2597, 0.8008, 0.0248], ["S", 0.2594, 0.8006, 0.1447], ["Mo", 0.76, 0.4685, 0.084], ["S", 0.4267, 0.1341, 0.0247], ["S", 0.4263, 0.1348, 0.1444], ["Mo", 0.9267, 0.8014, 0.0846], ["S", 0.5932, 0.4686, 0.0243], ["S", 0.5937, 0.4685, 0.1441], ["Mo", 0.9264, 0.3012, 0.0844], ["S", 0.5925, 0.9675, 0.0247], ["S", 0.5916, 0.9665, 0.1449], ["Y", 0.7055, 0.1395, 0.4564], ["Y", 0.7873, 0.5545, 0.4383], ["O", 0.3928, 0.8957, 0.571], ["Al", 0.0429, 0.3643, 0.7324], ["Y", 0.0219, 0.8334, 0.7868], ["O", 0.7439, 0.4422, 0.3626], ["Y", 0.2629, 0.1928, 0.4107], ["Y", 0.1904, 0.6836, 0.7426], ["O", 0.9896, 0.224, 0.7763], ["Al", 0.397, 0.8953, 0.412], ["O", 0.785, 0.9907, 0.5885], ["Al", 0.8339, 0.928, 0.645], ["Y", 0.7852, 0.1726, 0.8272], ["Al", 0.1019, 0.3395, 0.6077], ["O", 0.5796, 0.6712, 0.7747], ["Al", 0.7027, 0.4652, 0.574], ["O", 0.7817, 0.9341, 0.3047], ["O", 0.0165, 0.3279, 0.666], ["O", 0.1539, 0.733, 0.6629], ["O", 0.7248, 0.6186, 0.6058], ["O", 0.3542, 0.4051, 0.2915], ["O", 0.6494, 0.1851, 0.3199], ["O", 0.6575, 0.5027, 0.5136], ["Al", 0.4124, 0.7072, 0.3151], ["Al", 0.9671, 0.0263, 0.3017], ["O", 0.7447, 0.4268, 0.6722], ["O", 0.5369, 0.6611, 0.3429], ["O", 0.3724, 0.7554, 0.4524], ["O", 0.678, 0.4495, 0.7663], ["O", 0.5273, 0.7728, 0.2608], ["O", 0.4242, 0.0216, 0.2626], ["Al", 0.3029, 0.0827, 0.7548], ["O", 0.0578, 0.6999, 0.2962], ["O", 0.8569, 0.1419, 0.8955], ["O", 0.2982, 0.1127, 0.6271], ["Y", 0.8893, 0.974, 0.427], ["O", 0.0702, 0.6757, 0.8174], ["O", 0.9635, 0.4006, 0.3086], ["Y", 0.5396, 0.7086, 0.4261], ["Al", 0.5666, 0.339, 0.8164], ["O", 0.0435, 0.1103, 0.3593], ["O", 0.9275, 0.1606, 0.4799], ["O", 0.4503, 0.8619, 0.3492], ["O", 0.6716, 0.7925, 0.6718], ["Al", 0.6894, 0.8213, 0.8137], ["Y", 0.783, 0.2554, 0.636], ["O", 0.9174, 0.715, 0.7198], ["Al", 0.9402, 0.4272, 0.5338], ["O", 0.2103, 0.3646, 0.4004], ["Y", 0.1395, 0.3388, 0.3192], ["O", 0.0881, 0.1751, 0.5846], ["O", 0.5126, 0.4492, 0.8485], ["O", 0.3783, 0.2594, 0.4881], ["O", 0.539, 0.4722, 0.418], ["O", 0.8763, 0.4925, 0.5813], ["O", 0.4104, 0.7944, 0.6996], ["Y", 0.6992, 0.7365, 0.539], ["O", 0.2376, 0.583, 0.3157], ["O", 0.6563, 0.2605, 0.8378], ["O", 0.2257, 0.4932, 0.7445], ["O", 0.4716, 0.0534, 0.4483], ["O", 0.3715, 0.1683, 0.339], ["O", 0.8696, 0.0388, 0.6972], ["O", 0.4323, 0.1091, 0.7088], ["O", 0.1052, 0.0046, 0.4443], ["O", 0.8022, 0.1663, 0.2347], ["Y", 0.5608, 0.4648, 0.3348], ["Y", 0.4835, 0.2893, 0.6636], ["O", 0.9277, 0.7452, 0.3787], ["O", 0.6408, 0.0979, 0.5373], ["O", 0.4657, 0.4718, 0.6935], ["Al", 0.9708, 0.0656, 0.7528], ["O", 0.9407, 0.287, 0.5703], ["Y", 0.2324, 0.9289, 0.3077], ["Y", 0.6326, 0.9702, 0.7177], ["Al", 0.9202, 0.7339, 0.3112], ["O", 0.9778, 0.9025, 0.6276], ["Y", 0.0454, 0.3907, 0.4376], ["Al", 0.5001, 0.1811, 0.2957], ["O", 0.6756, 0.7441, 0.873], ["O", 0.8576, 0.2525, 0.3931], ["O", 0.6739, 0.9373, 0.4302], ["O", 0.5542, 0.3391, 0.2625], ["Al", 0.0717, 0.7492, 0.4125], ["Y", 0.435, 0.6409, 0.6534], ["O", 0.9669, 0.4703, 0.7456], ["O", 0.7423, 0.7398, 0.4541], ["Y", 0.3914, 0.4575, 0.7765], ["Y", 0.3464, 0.9327, 0.6515], ["Al", 0.0762, 0.5727, 0.3278], ["Y", 0.6933, 0.626, 0.7154], ["Y", 0.6223, 0.0057, 0.2746], ["O", 0.597, 0.0385, 0.641], ["Y", 0.9497, 0.6787, 0.6407], ["O", 0.1803, 0.9689, 0.5463], ["Al", 0.8044, 0.3253, 0.3451], ["O", 0.7433, 0.2135, 0.7262], ["O", 0.1111, 0.5112, 0.5104], ["Al", 0.1344, 0.0433, 0.598], ["Y", 0.427, 0.1018, 0.5297], ["Y", 0.3257, 0.6688, 0.5312], ["O", 0.3956, 0.2502, 0.7851], ["O", 0.0068, 0.7319, 0.4758], ["O", 0.234, 0.8751, 0.3888], ["O", 0.9177, 0.9337, 0.5204], ["O", 0.2599, 0.5003, 0.602], ["O", 0.8353, 0.3863, 0.479], ["O", 0.0517, 0.5817, 0.3952], ["O", 0.6522, 0.9562, 0.8004], ["Al", 0.6631, 0.7581, 0.2923], ["Al", 0.0539, 0.9015, 0.499], ["Al", 0.5875, 0.9559, 0.5804], ["O", 0.0281, 0.1703, 0.2597], ["O", 0.5786, 0.291, 0.5889], ["O", 0.2397, 0.9021, 0.7655], ["Al", 0.9276, 0.1046, 0.5441], ["O", 0.744, 0.6567, 0.2898], ["Al", 0.783, 0.3903, 0.7355], ["O", 0.4644, 0.5823, 0.5006], ["O", 0.8676, 0.9074, 0.7904], ["O", 0.5334, 0.7687, 0.5783], ["O", 0.1279, 0.0591, 0.7506], ["Al", 0.4888, 0.4394, 0.4836], ["O", 0.0245, 0.9093, 0.2877], ["H", 0.8398, 0.2663, 0.2344], ["H", 0.361, 0.3612, 0.2604], ["H", 0.9438, 0.1676, 0.2426], ["H", 0.626, 0.3731, 0.2366], ["H", 0.9979, 0.5798, 0.8225], ["H", 0.8991, 0.1374, 0.9269], ["H", 0.5763, 0.5396, 0.8641], ["H", 0.7097, 0.7985, 0.9038]]}, "definitions": "The barrier for holes is the channel's valence edge less the insulator's, and that for electrons is the insulator's conduction edge less the channel's. By our own rule, the glass's valence edge passes over one filled level for every 20 anions, which in oxides usually puts it 0.2 to 0.7 eV under the highest, and with nitrogen can put it further. Its conduction edge passes over up to as many empty levels that are spread over fewer than ten atoms.", "run_times": ["r²SCAN and HSE06 on the channel in our DFT code, 2 runs (3 to 12 atoms): 8 to 30 s each on 16 vCPUs (AMD EPYC, Intel Xeon).", "melt, quench and vibrations of the glass with PET-MAD, 6 runs (110 atoms): 1,494 to 2,301 s each on 4 vCPUs (AMD EPYC).", "r²SCAN relaxation of the glass in our DFT code, 6 runs (110 atoms): 90 to 662 s each on 16 vCPUs (AMD EPYC, Intel Xeon).", "levels of the glass in our DFT code, once with HSE06 and twice with dielectric-dependent PBE0, 6 runs (110 atoms): 173 to 328 s each on 16 vCPUs (AMD EPYC, Intel Xeon).", "melt and quench of the film with PET-MAD, 16 runs (132 atoms): 1,125 to 2,177 s each on 4 vCPUs (AMD EPYC, Intel Xeon).", "relaxation of the sheet on the film with PET-MAD and D3, 16 runs (168 atoms): 234 to 1,370 s each on 4 vCPUs (AMD EPYC, Intel Xeon).", "r²SCAN+rVV10 relaxation of the stack in our DFT code, 16 runs (168 atoms): 54 to 119 s each on 16 vCPUs (AMD EPYC)."]}